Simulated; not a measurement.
{"formula": "Cs2BeGeSe4", "space_group": "Fddd", "property": "electric field gradients and quadrupole couplings", "method": {"name": "r²SCAN+rVV10", "program": "dft", "known_error": "In our tests on 74 crystals, 83 quadrupole couplings of various elements lay typically 10% from the measured ones, and within 25% four times in five, though small ones can be far off."}, "notes": ["The gradients are for atoms at rest. Vzz is the tensor's principal value of largest size. A coupling is the size of eQVzz/h, for the isotope's tabulated quadrupole moment Q (Stone, IAEA, INDC(NDS)-0833, 2021).", "The remaining notes are on the crystal's structure and ground state.", "The gap in r²SCAN+rVV10 is typically 20 to 30% too narrow, by our tests."], "structure": {"origin_choice": 2, "cell": {"a": 5.926, "b": 13.652, "c": 25.255}, "sites": [["Cs", "16g", 0.125, 0.125, 0.3039], ["Be", "8a", 0.125, 0.125, 0.125], ["Ge", "8b", 0.125, 0.125, 0.625], ["Se", "32h", 0.1162, 0.2846, 0.4255]], "relaxed_in": "r²SCAN+rVV10", "starting_structure": "a calculated one from the Alexandria database"}, "values": {"sites": {"Cs": {"Vzz_1e21_V_per_m2": 6.3, "asymmetry": 0.1, "isotope": "133Cs", "quadrupole_coupling_size_MHz": 0.522, "highest_NQR_line_MHz": 0.112}, "Be": {"Vzz_1e21_V_per_m2": 0.023, "asymmetry": 0.22, "Vzz_axis": "along a", "isotope": "9Be", "quadrupole_coupling_size_MHz": 0.029, "highest_NQR_line_MHz": 0.015}, "Ge": {"Vzz_1e21_V_per_m2": 0.46, "asymmetry": 0.27, "isotope": "73Ge", "quadrupole_coupling_size_MHz": 2.18, "highest_NQR_line_MHz": 0.362}, "Se": {"Vzz_1e21_V_per_m2": 31.1, "asymmetry": 0.41}}}, "ground_state": {"method": "r²SCAN+rVV10", "program": "dft", "energy_above_hull_meV_per_atom": 7, "magnetic_order": "none"}, "run_times": {"this_property": ["r²SCAN+rVV10 single point with electric field gradients (16 atoms, 80 k-points): 9 s on 16 vCPUs (AMD EPYC)."]}}